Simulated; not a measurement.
{"formula": "CsCaScBr6", "space_group": "P312", "property": "effective masses", "method": {"name": "r²SCAN+rVV10 without spin–orbit coupling or phonons, as the bare bands' conductivity masses, averaged over each edge's carriers at 300 K", "program": "The DFT code and BoltzTraP2 26.3.1"}, "notes": ["A carrier's mass is the harmonic mean over directions.", "The distance to the next band is the least at one k-point, among the states within 0.1 eV of the edge.", "A density-of-states mass gives the effective density of states at 300 K, and can lie under the conductivity mass where a band isn't parabolic.", "The remaining notes are on the crystal's structure and ground state.", "The gap of a halide in r²SCAN+rVV10 is typically 25 to 35% too narrow, by our tests."], "caution": "Some of these results are doubtful; see the notes after them.", "structure": {"cell": {"a": 7.169, "c": 7.909}, "sites": [["Cs", "1a", 0, 0, 0], ["Ca", "1d", "1/3", "2/3", 0.5], ["Sc", "1f", "2/3", "1/3", 0.5], ["Br", "6l", 0.3797, 0.0227, 0.6981]], "relaxed_in": "r²SCAN+rVV10", "starting_structure": "a calculated one from the Alexandria database"}, "values": {"electron_mass_mₑ": 27, "electron_masses_by_direction_mₑ": {"in the ab plane": 25, "along c": 33}, "electron_density_of_states_mass_mₑ": 22, "effective_density_of_conduction_states_at_300_K_per_cm3": 2.6e+21, "conduction_bottom_at": "M", "distance_to_the_next_conduction_band_eV": 0.0, "hole_mass_mₑ": 6.1, "hole_masses_by_direction_mₑ": {"in the ab plane": 4.4, "along c": 25}, "hole_density_of_states_mass_mₑ": 12, "effective_density_of_valence_states_at_300_K_per_cm3": 1.1e+21, "valence_top_at": "M", "distance_to_the_next_valence_band_eV": 0.0}, "ground_state": {"method": "r²SCAN+rVV10", "program": "dft", "energy_above_hull_meV_per_atom": 45, "magnetic_order": "none"}, "notes_on_the_results": {"notes": ["With spin–orbit coupling the valence top is at Γ, so the holes' masses may differ from these."], "on_the_method": {"known_error": "We have no test on bands as narrow as its electrons' and holes', whose masses depend strongly on the functional, and whose real carriers often hop as small polarons."}}, "run_times": {"this_property": ["r²SCAN+rVV10 single point with band energies (9 atoms, 48 k-points, bands at 33 k-points): 25 s on 4 vCPUs (Intel Xeon).", "r²SCAN+rVV10 single point with band energies, 4 runs (9 atoms, 48 k-points): from 7 s (bands at 108 k-points) to 20 s (bands at 163 k-points) on 16 vCPUs, summing to 53 s.", "BoltzTraP2, band interpolation and Boltzmann transport (9 atoms, 9 bands, 276 irreducible k-points): 6 s on 4 vCPUs (AMD EPYC).", "Together these used 16 vCPU-minutes."]}}